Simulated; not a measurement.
{"formula": "K2ZrI6", "space_group": "R-3", "property": "relaxed structure and formation energy", "method": {"name": "r²SCAN+rVV10", "program": "our DFT code", "known_error": "On compounds with a large volume per atom in our tests, it missed measured formation enthalpies by 0.06 eV per atom and volumes by 1.7% on average. Its competing phases and elements may have used any of our builds. Put on one zero, their energies agreed within 0.13 meV per atom in nine of ten, but about one magnetic run in fifty ended in another state."}, "notes": ["The values with spin–orbit coupling rest on a further run, with no atom moved. All the others leave it out. In our tests on six compounds, our DFT code and VASP differed by 0.01 eV per atom on average in the coupling's effect on the formation energy.", "The hull is built from a list of measured and predicted phases of these elements, in the same method. Most of those were relaxed by a learned potential and then loosely by DFT, which in a few left the potential's cell as it was.", "In our tests the cohesive energies of 22 transition metals missed by 0.4 eV per atom on average, and a compound carries its elements' errors in proportion.", "The formation energy is relative to bcc K, ω-Zr (lower in r²SCAN+rVV10 than its usual form) and solid I₂.", "The gap of a halide in r²SCAN+rVV10 is typically 25 to 35% too narrow, by our tests.", "With spin–orbit coupling a gap in r²SCAN+rVV10 is usually too narrow, so it needn't be nearer the real one than the gap without."], "caution": "Some of these results are doubtful; see the notes after them.", "values": {"formation_energy_eV_per_atom": -1.357, "energy_above_hull_meV_per_atom": 19, "cohesive_energy_eV_per_atom": 3.2, "band_gap_eV": 2.11, "gap_is_direct": false, "least_direct_gap_eV": 2.14, "density_g_per_cm3": 4.18, "volume_Å3_per_atom": 41.05, "magnetic_order": "none", "formation_energy_with_spin_orbit_eV_per_atom": -1.341, "band_gap_with_spin_orbit_eV": 1.86, "least_direct_gap_with_spin_orbit_eV": 1.86, "dimensions_of_bonding": 3, "is_polar": false, "nearest_neighbours_Å": {"Zr–I": 2.87, "K–I": 3.5}, "neighbours": {"K": "9 I (3 at 3.50, 3 at 3.81 and 3 at 4.27 Å) [3 more I at 4.67 Å]", "Zr": "6 I at 2.87 Å [ZrI₆ octahedron]", "I": "1 Zr at 2.87 Å and 3 K (1 at 3.50, 1 at 3.81 and 1 at 4.27 Å)"}, "lowest_mixture_of_other_formulas": [{"formula": "ZrI4", "space_group": "P2/c", "share_of_atoms": 0.556, "formation_energy_eV_per_atom": -1.061, "structure_is_from": "the Materials Project"}, {"formula": "KI", "space_group": "Fm-3m", "share_of_atoms": 0.444, "formation_energy_eV_per_atom": -1.693, "structure_is_from": "the Materials Project"}], "energy_above_that_mixture_meV_per_atom": -15}, "structure": {"cell": {"a": 8.135, "c": 19.337}, "sites": [["K", "6c", 0, 0, 0.2691], ["Zr", "3a", 0, 0, 0], ["I", "18f", 0.0892, 0.3231, 0.0849]], "relaxed_in": "r²SCAN+rVV10", "before_relaxation": {"source": "a calculated one, made by putting other elements into a structure from the Materials Project or the Crystallography Open Database and relaxing it with the learned potential PET-OMat", "space_group": "R-3", "cell": {"a": 8.553, "c": 22.583}, "sites": [["K", "6c", 0, 0, 0.3315], ["Zr", "3a", 0, 0, 0], ["I", "18f", 0.0045, 0.2752, 0.0756]]}}, "notes_on_the_results": {"notes": ["DFT reaches this structure both by itself and after a learned potential has taken the relaxation's first steps. No distortion of lower symmetry was looked for, except any that an order of spins or orbitals brings, so the crystal may be unstable against one.", "The crystal's relaxation moved far from the starting structure.", "The crystal's strongest bonds, judged by their lengths, formed layers before its relaxation, and now form a three-dimensional network. A bond that joins them, K–I, has shortened from 6.23 to 4.27 Å.", "The crystal lies 19 meV per atom above another structure of this formula, one from Alexandria in space group P2_1/c. That structure has a formation energy of −1.375 eV per atom and 40.9 Å³ per atom, and is listed with 18 atoms in its primitive cell. On its own mesh of k-points, that structure's gap is 2.2 eV in r²SCAN+rVV10.", "No moments survive from a start with parallel spins.", "The band gap is indirect, from Γ to the zone-boundary point k = (0, 0.5, 1). The least direct gap lies at Γ. Here k is in the reciprocal axes of the conventional cell."]}, "run_times": {"relaxation_and_ground_state": ["Our DFT code, r²SCAN+rVV10 single point, 3 runs (9 atoms): from 8 s (16 k-points) to 23 s (25 k-points, spin-polarised) on 4 vCPUs, summing to 40 s.", "Our DFT code, r²SCAN+rVV10 relaxation, 4 runs (9 atoms): from 6 s (16 k-points, 2 steps) to 13 s (5×5×5 k-mesh, 2 steps) on 4 vCPUs, summing to 41 s.", "Our DFT code, r²SCAN+rVV10 single point with band energies, 3 runs (9 atoms, 3×3×3 k-mesh): from 7 s (bands at 15 k-points) to 19 s (bands at 25 k-points) on 4 vCPUs, summing to 34 s.", "Our DFT code, r²SCAN+rVV10+SOC single point with band energies (9 atoms, 16 k-points, bands at 8 k-points): 12 s on 4 vCPUs (Intel Xeon 6975P-C).", "Our DFT code, r²SCAN+rVV10+SOC single point with band energies (9 atoms, 16 k-points, with a search for the band edges over many further k-points): 8 s on 16 vCPUs (AMD EPYC).", "Together these used 11 vCPU-minutes."]}}